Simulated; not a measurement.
{"formula": "BaPdGa", "space_group": "C2/m", "property": "plasma frequency and Fermi velocity", "method": {"name": "r²SCAN", "program": "The DFT code and BoltzTraP2 26.3.1", "known_error": "In our tests on 28 metals, its plasma frequencies missed the measured ones by 13% in the median and were mostly too high, most of all in the magnets Fe and FeSn, at 1.7 and 2.6 times the measured."}, "notes": ["BoltzTraP2 interpolated the bands from 1074 irreducible k-points. The sums over the Fermi surface are at 300 K, without spin–orbit coupling. The plasma frequency is Drude's, unscreened. All electrons are taken to have one mean free path λ, which isn't calculated. Correlations that make electrons heavier are left out."], "caution": "The crystal's structure or ground state is in some doubt; see the notes after the results.", "values": {"plasma_frequency_eV": 3.48, "rms_fermi_velocity_1e5_m_per_s": 4.91, "resistivity_times_mean_free_path_1e-16_ohm_m2": 21.8, "lowest_plasma_frequency_eV": 2.2, "highest_plasma_frequency_eV": 4.79, "resistivity_times_mean_free_path_along_best_axis_1e-16_ohm_m2": 13.1, "resistivity_times_mean_free_path_along_worst_axis_1e-16_ohm_m2": 41.1}, "structure": {"cell": {"a": 12.681, "b": 4.446, "c": 6.014, "beta": 102.02}, "sites": [["Ba", "4i", 0.1076, 0, 0.3067], ["Pd", "4i", 0.2058, 0, 0.8668], ["Ga", "4i", 0.3833, 0, 0.176]], "relaxed_in": "r²SCAN", "starting_structure": "a calculated one from the Open Quantum Materials Database"}, "ground_state": {"method": "r²SCAN", "program": "dft", "energy_above_hull_meV_per_atom": 28, "magnetic_order": "none"}, "notes_on_the_results": {"notes": ["The plasma frequency is 4.79 eV along b, 2.93 at 5° from a and 2.20 at 5° from the normal to the ab plane, with a root mean square of 3.48. On their own k-mesh, these sums have 0.53 states per eV and atom at the Fermi level.", "The resistivity times λ is 13.1 × 10⁻¹⁶ Ω m² along b, 27.2 at 7° from a and 41.1 at 7° from the normal to the ab plane, with a harmonic mean of 21.8.", "The remaining notes are on the crystal's structure and ground state.", "The crystal lies 28 meV per atom above another structure of this formula, one from Alexandria in space group P2_13."]}, "run_times": {"this_property": ["r²SCAN single point with band energies, 5 runs (6 atoms, 288 k-points): from 10 s (bands at 320 k-points) to 17 s (bands at 1,074 k-points) on 16 vCPUs, summing to 64 s.", "BoltzTraP2, band interpolation and Boltzmann transport, 3 runs (6 atoms, 4 bands): from 4 s (384 irreducible k-points) to 8 s (1,074 irreducible k-points) on 4 vCPUs (AMD EPYC), summing to 17 s.", "Together these used 18 vCPU-minutes."]}}